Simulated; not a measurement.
{"formula": "CsClO2", "space_group": "Cmcm", "property": "Bader charges", "method": {"name": "r²SCAN, with Bader's analysis of the density", "program": "our DFT code", "known_error": "In our tests on over 100 crystals, our DFT code's and VASP's mean charges of an element differed by 0.01 e in the median, and by about 0.3 e at most, in perchlorates, where our DFT code's match a calculation with all the electrons."}, "notes": ["A Bader charge is not an oxidation state: in a salt it's usually smaller, and in an alloy it also counts how the atoms share the space.", "Our own script averages the atoms' charges, and gives any maximum of the density on a bond between two like atoms of a non-metal or metalloid to those atoms.", "The remaining notes are on the crystal's structure and ground state.", "The gap in r²SCAN is typically 20 to 30% too narrow, by our tests."], "values": {"mean_charges_e": {"Cs": 0.9, "Cl": 0.92, "O": -0.91}, "mean_basin_volumes_Å3": {"Cs": 36.6, "Cl": 22.3, "O": 16.8}}, "structure": {"cell": {"a": 6.571, "b": 6.642, "c": 8.469}, "sites": [["Cs", "4a", 0, 0, 0], ["Cl", "4c", 0, 0.4667, 0.25], ["O", "8g", 0.1951, 0.3298, 0.25]], "relaxed_in": "r²SCAN", "starting_structure": "a calculated one from the Materials Project"}, "ground_state": {"method": "r²SCAN", "program": "our DFT code", "energy_above_hull_meV_per_atom": 358, "magnetic_order": "none"}, "run_times": {"this_property": ["Our DFT code, r²SCAN single point with Bader charges (8 atoms, 192 k-points): 10 s on 4 vCPUs (AMD EPYC)."]}}